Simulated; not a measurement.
{"formula": "Hf3VP4", "space_group": "P3m1", "property": "plasma frequency and Fermi velocity", "method": {"name": "r²SCAN", "program": "The DFT code and BoltzTraP2 26.3.1", "known_error": "In our tests on 28 metals, its plasma frequencies missed the measured ones by 13% in the median and were mostly too high, most of all in the magnets Fe and FeSn, at 1.7 and 2.6 times the measured."}, "notes": ["BoltzTraP2 interpolated the bands from 1594 irreducible k-points. The sums over the Fermi surface are at 300 K, without spin–orbit coupling, averaged over magnetic domains. The plasma frequency is Drude's, unscreened. All electrons are taken to have one mean free path λ, which isn't calculated. Correlations that make electrons heavier are left out.", "These are the figures of the magnetic order that is given, and can change much with that order.", "The remaining notes are on the crystal's structure and ground state.", "r²SCAN can give a metal moments that are too large, or that the real one lacks, and can choose the wrong order."], "caution": "The crystal's structure or ground state is in some doubt; see the notes after the results.", "structure": {"cell": {"a": 3.647, "c": 11.959}, "sites": [["Hf", "1a", 0, 0, 0], ["Hf", "1a", 0, 0, 0.2762], ["Hf", "1b", "1/3", "2/3", 0.5212], ["V", "1b", "1/3", "2/3", 0.7799], ["P", "1a", 0, 0, 0.6566], ["P", "1b", "1/3", "2/3", 0.1382], ["P", "1c", "2/3", "1/3", 0.3979], ["P", "1c", "2/3", "1/3", 0.8782]], "relaxed_in": "r²SCAN", "starting_structure": "a calculated one from the Open Quantum Materials Database"}, "values": {"plasma_frequency_eV": 2.48, "rms_fermi_velocity_1e5_m_per_s": 3.98, "resistivity_times_mean_free_path_1e-16_ohm_m2": 34.8, "lowest_plasma_frequency_eV": 1.63, "highest_plasma_frequency_eV": 2.81, "resistivity_times_mean_free_path_along_best_axis_1e-16_ohm_m2": 27.8, "resistivity_times_mean_free_path_along_worst_axis_1e-16_ohm_m2": 70.6}, "ground_state": {"method": "r²SCAN", "program": "dft", "energy_above_hull_meV_per_atom": 35, "magnetic_order": "antiferromagnetic"}, "notes_on_the_results": {"notes": ["The plasma frequency is 2.81 eV in the ab plane and 1.63 along c, with a root mean square of 2.48. On their own k-mesh, these sums have 0.25 states per eV and atom at the Fermi level.", "The resistivity times λ is 27.8 × 10⁻¹⁶ Ω m² in the ab plane and 70.6 along c, with a harmonic mean of 34.8.", "The remaining notes are on the crystal's structure and ground state.", "In its magnetic order, a distortion strains the crystal by up to 0.7% and shifts atoms by up to 0.03 Å, which is averaged out in the structure that is given."]}, "run_times": {"this_property": ["r²SCAN single point with band energies, 9 runs (16 atoms, 405 k-points, spin-polarised): from 89 s (bands at 95 k-points) to 3.9 min (bands at 574 k-points) on 16 vCPUs, summing to 23 min.", "BoltzTraP2, band interpolation and Boltzmann transport, 4 runs (16 atoms, 16 bands): from 4 s (95 irreducible k-points) to 14 s (1,594 irreducible k-points) on 4 vCPUs (Intel Xeon), summing to 27 s.", "Together these used 6.2 vCPU-hours."]}}